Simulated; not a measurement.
{"formula": "AuGaSe2", "space_group": "Cc", "property": "orbital make-up of the electronic states", "method": {"name": "r²SCAN+rVV10, with Löwdin's projections of the states", "program": "our DFT code", "known_error": "In our tests on 61 crystals, our DFT code and VASP agreed within 0.05 eV on a centre and 1 point on a share nine times in ten, but another choice of orbitals often changes a share by 10 to 60% of itself, and typically moves a centre by 0.1 eV, or by 0.3 for an early metal's d and 0.7 for a metal's p."}, "notes": ["Our DFT code projects the states on free atoms' orbitals, made orthogonal by Löwdin's method, and our own script averages over energy, so counts and shares are approximate.", "A shell's centre is the mean energy of the middle 80% of its filled states, over all its element's atoms, and its marks are the means around their 10% and 90% points. Its count includes its share of the bonds, so a formally empty shell has one too.", "Energies are from the valence-band top, and states are counted down to −12 eV, or −17 for Ga 4s, Ga 4p and Se 4p. A shell may have gaps between its marks, so its centre is a mean and needn't be a level. Weight in a distant band can pull a mark far out, and the centre too.", "The shares of the highest filled and the lowest empty state are means over any states that are degenerate with them. Those within 0.3 eV can differ, since a flatter band nearby can outweigh that state.", "The rest of the states lies in shells that aren't named, such as most elements' outer s, or in no orbital, as between the atoms. Most metals' empty p shells aren't projected on, so their neighbours' counts and shares take in part of that weight.", "These states are calculated without spin–orbit coupling, which would split Au 5d and Se 4p.", "The remaining notes are on the crystal's structure and ground state.", "The gap in r²SCAN+rVV10 is typically 20 to 30% too narrow, by our tests."], "structure": {"cell": {"a": 9.032, "b": 8.814, "c": 6.415, "beta": 131.82}, "sites": [["Au", "4a", 0, 0.0166, 0], ["Ga", "4a", 0.0891, 0.3811, 0.4598], ["Se", "4a", 0.1682, 0.3662, 0.1684], ["Se", "4a", 0.2617, 0.1699, 0.794]], "relaxed_in": "r²SCAN+rVV10", "starting_structure": "a calculated one, made by putting other elements into a structure from the Materials Project or the Crystallography Open Database and relaxing it with the learned potential PET-OMat"}, "values": {"filled_shells": {"Au 5d": {"electrons_per_atom": 9.6, "centre_eV": -3.36, "lower_mark_eV": -5.0, "upper_mark_eV": -1.8}, "Ga 4s": {"electrons_per_atom": 1.1, "centre_eV": -7.52, "lower_mark_eV": -14.1, "upper_mark_eV": -3.5}, "Ga 4p": {"electrons_per_atom": 1.8, "centre_eV": null, "lower_mark_eV": null, "upper_mark_eV": -1.8}, "Se 4p": {"electrons_per_atom": 4.4, "centre_eV": -3.31, "lower_mark_eV": -6.4, "upper_mark_eV": -1.2}}, "shares_within_0.3_eV_of_the_valence_band_top_percent": {"Au 5d": 38, "Se 4p": 36, "Ga 4p": 1, "the rest": 25}, "shares_within_0.3_eV_of_the_conduction_band_bottom_percent": {"Se 4p": 29, "Ga 4s": 24, "Ga 4p": 8, "Au 5d": 7, "the rest": 33}, "shares_of_the_highest_filled_state_percent": {"Au 5d": 38, "Se 4p": 35, "Ga 4p": 1, "the rest": 27}, "shares_of_the_lowest_empty_state_percent": {"Se 4p": 30, "Ga 4s": 27, "Au 5d": 9, "Ga 4p": 2, "the rest": 33}}, "ground_state": {"method": "r²SCAN+rVV10", "program": "our DFT code", "energy_above_hull_meV_per_atom": 43, "magnetic_order": "none"}, "notes_on_the_results": {"notes": ["Part of Ga 4p lies far down, among the s bands, which pull its lower mark down to −13.7 eV, and can pull its centre too, which comes out at −6.14 eV, so neither is given as a value."]}, "run_times": {"this_property": ["Our DFT code, r²SCAN+rVV10 single point with density of states (8 atoms, 150 k-points, 1,452-point k-mesh for the density of states): 51 s on 16 vCPUs (AMD EPYC)."]}}